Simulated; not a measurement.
{"formula": "K2SnP2O7", "space_group": "P2_1/c", "property": "Bader charges", "method": {"name": "r²SCAN, with Bader's analysis of the density", "program": "our DFT code", "known_error": "In our tests on over 100 crystals, our DFT code's and VASP's mean charges of an element differed by 0.01 e in the median, and by about 0.3 e at most, in perchlorates, where our DFT code's match a calculation with all the electrons."}, "notes": ["Sites are numbered by element in the order of the structure's list, and are given only where an element's atoms differ by 0.05 e or more.", "A Bader charge is not an oxidation state: in a salt it's usually smaller, and in an alloy it also counts how the atoms share the space.", "Our own script averages the atoms' charges, and gives any maximum of the density on a bond between two like atoms of a non-metal or metalloid to those atoms.", "The values leave out spin–orbit coupling.", "The remaining notes are on the crystal's structure and ground state.", "The gap in r²SCAN is typically 20 to 30% too narrow, by our tests."], "values": {"mean_charges_e": {"K": 0.88, "Sn": 1.47, "P": 3.85, "O": -1.56}, "charges_of_unlike_sites_e": {"O1": -1.56, "O2": -1.57, "O3": -1.62, "O4": -1.53, "O5": -1.57, "O6": -1.52, "O7": -1.56}, "mean_basin_volumes_Å3": {"K": 20.2, "Sn": 27.3, "P": 2.9, "O": 16.8}}, "structure": {"cell": {"a": 9.826, "b": 6.751, "c": 13.085, "beta": 117.51}, "sites": [["K", "4e", 0.0152, 0.1265, 0.1481], ["K", "4e", 0.4735, 0.6449, 0.6573], ["Sn", "4e", 0.2489, 0.1626, 0.4965], ["P", "4e", 0.1382, 0.6312, 0.1483], ["P", "4e", 0.3483, 0.6369, 0.8546], ["O", "4e", 0.0063, 0.0229, 0.367], ["O", "4e", 0.1134, 0.6902, 0.5746], ["O", "4e", 0.2132, 0.7025, 0.283], ["O", "4e", 0.2567, 0.0158, 0.6443], ["O", "4e", 0.3204, 0.0518, 0.2876], ["O", "4e", 0.3328, 0.6106, 0.966], ["O", "4e", 0.4965, 0.7441, 0.8781]], "relaxed_in": "r²SCAN", "starting_structure": "a calculated one from the Materials Project"}, "ground_state": {"method": "r²SCAN", "program": "our DFT code", "energy_above_hull_meV_per_atom": 0, "magnetic_order": "none"}, "run_times": {"this_property": ["Our DFT code, r²SCAN single point with Bader charges (48 atoms, 48 k-points): 56 s on 16 vCPUs (AMD EPYC)."]}}